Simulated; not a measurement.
{"formula": "MnP4", "space_group": "Cc", "property": "relaxed structure and formation energy", "method": {"name": "r²SCAN", "program": "dft", "known_error": "On compounds other than oxides and halides in our tests, it missed measured formation enthalpies by 0.06 eV per atom and volumes by 1.6% on average. Its competing phases and elements may have used any of our builds. Put on one zero, their energies agreed within 0.13 meV per atom in nine of ten, but about one magnetic run in fifty ended in another state."}, "notes": ["A learned potential took the relaxation's first steps, and DFT finished it. No distortion of lower symmetry was looked for, except any that an order of spins or orbitals brings, so the crystal may be unstable against one.", "The hull is built from a list of measured and predicted phases of these elements, in the same method. Most of those were relaxed by a learned potential and then loosely by DFT, which in a few left the potential's cell as it was.", "In our tests the cohesive energies of 22 transition metals missed by 0.4 eV per atom on average, and a compound carries its elements' errors in proportion.", "A label such as Mn1 counts that element's sites, in the structure's order.", "The formation energy is relative to antiferromagnetic δ-Mn (lower in r²SCAN than its usual form) and black P (measured enthalpies usually start from red P or else from white P, which lies higher)."], "values": {"formation_energy_eV_per_atom": -0.346, "energy_above_hull_meV_per_atom": 0, "cohesive_energy_eV_per_atom": 3.7, "band_gap_eV": 0.76, "gap_is_direct": true, "least_direct_gap_eV": 0.76, "density_g_per_cm3": 4.1, "volume_Å3_per_atom": 14.5, "magnetic_order": "none", "dimensions_of_bonding": 3, "is_polar": true, "nearest_neighbours_Å": {"P–P": 2.18, "Mn–P": 2.2}, "neighbours": {"Mn1 and Mn2": "6 P at 2.20 to 2.39 Å and 1 Mn at 2.91 Å [MnP₆ octahedron, angles 73 to 102°]", "P1, P4, P6 and P8": "2 P at 2.18 to 2.24 Å and 2 Mn at 2.21 to 2.39 Å", "P2, P3, P5 and P7": "3 P at 2.18 to 2.26 Å and 1 Mn at 2.20 to 2.27 Å"}, "lowest_mixture_of_other_formulas": [{"formula": "MnP3", "space_group": "Pnma", "share_of_atoms": 0.8, "formation_energy_eV_per_atom": -0.348, "structure_is_by_analogy": true}, {"formula": "P", "share_of_atoms": 0.2}], "energy_above_that_mixture_meV_per_atom": -68}, "measured": ["Measured on MnP4 (monoclinic 8-layer (8L), C2/c): band gap 0.28 eV (single crystal, thermal gap, twice the resistivity activation energy, resistivity vs temperature).", "Measured on MnP4 (monoclinic, eight-layer stacking variant, C2/c): density 4.09 g/cm³ (directly measured density).", "Measured on MnP4 (monoclinic 8-layer (8L), C2/c): density 4.082 g/cm³ (298 K, X-ray density).", "Measured on MnP4 (P-1): volume 14.60 Å³/atom (diffraction).", "Measured on MnP4 (P-1): volume 14.61 Å³/atom (diffraction)."], "structure": {"cell": {"a": 5.096, "b": 10.503, "c": 10.859, "beta": 93.82}, "sites": [["Mn", "4a", 0, 0.1, 0], ["Mn", "4a", 0.2184, 0.2278, 0.2217], ["P", "4a", 0.0186, 0.1156, 0.7875], ["P", "4a", 0.0303, 0.4183, 0.7624], ["P", "4a", 0.1873, 0.4498, 0.9573], ["P", "4a", 0.1951, 0.2467, 0.4405], ["P", "4a", 0.2885, 0.0555, 0.5215], ["P", "4a", 0.3033, 0.2533, 0.021], ["P", "4a", 0.4135, 0.1199, 0.7113], ["P", "4a", 0.425, 0.4276, 0.6966]], "relaxed_in": "r²SCAN", "before_relaxation": {"source": "a calculated one from the Materials Project", "space_group": "Cc", "cell": {"a": 5.104, "b": 10.547, "c": 10.882, "beta": 93.75}, "sites": [["Mn", "4a", 0, 0.1002, 0], ["Mn", "4a", 0.2187, 0.2279, 0.222], ["P", "4a", 0.0178, 0.1156, 0.7878], ["P", "4a", 0.0294, 0.4181, 0.7628], ["P", "4a", 0.1881, 0.4498, 0.9575], ["P", "4a", 0.1972, 0.2469, 0.4405], ["P", "4a", 0.2885, 0.0553, 0.522], ["P", "4a", 0.304, 0.2535, 0.021], ["P", "4a", 0.4142, 0.12, 0.7118], ["P", "4a", 0.4247, 0.4279, 0.6972]]}}, "notes_on_the_results": {"notes": ["Through its 6 P, each Mn shares edges with 2 Mn.", "Another structure of this formula, a measured one (COD 2106585) in space group P-1, lies 1 meV per atom below the crystal, which counts as a tie, and has nearly the same volume.", "The relaxed crystal is itself among the listed phases, one from the Materials Project, and the Materials Project or the COD lists a sample in its space group.", "No moments survive from a start with parallel spins.", "The band gap is direct, at Γ.", "At its size, the gap in r²SCAN is typically 20 to 40% too narrow, by our tests, and can be under half the real one."]}, "run_times": {"relaxation_and_ground_state": ["The learned potential PET-OMat, first guess at the structure, which DFT may not use (20 atoms): 8 s on 4 vCPUs (Intel Xeon).", "r²SCAN single point, 3 runs (20 atoms): from 39 s (192 k-points) to 46 s (144 k-points) on 4 vCPUs (Intel Xeon), summing to 2.2 min.", "r²SCAN relaxation (20 atoms, 75 k-points, 7 steps): 51 s on 4 vCPUs (Intel Xeon Platinum 8488C).", "r²SCAN single point with band energies (20 atoms, 80 k-points, bands at 145 k-points): 45 s on 16 vCPUs (AMD EPYC).", "r²SCAN single point with band energies (20 atoms, 80 k-points, bands at 24 k-points): 20 s on 4 vCPUs (AMD EPYC 9R45).", "Together these used 26 vCPU-minutes."]}}